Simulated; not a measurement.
{"formula": "Zr5Ga2C3", "space_group": "R-3m", "property": "orbital make-up of the electronic states", "method": {"name": "r²SCAN, with Löwdin's projections of the states", "program": "our DFT code", "known_error": "In our tests on 61 crystals, our DFT code and VASP agreed within 0.05 eV on a centre and 1 point on a share nine times in ten, but another choice of orbitals often changes a share by 10 to 60% of itself, and typically moves a centre by 0.1 eV, or by 0.3 for an early metal's d and 0.7 for a metal's p."}, "notes": ["Our DFT code projects the states on free atoms' orbitals, made orthogonal by Löwdin's method, and our own script averages over energy, so counts and shares are approximate.", "A shell's centre is the mean energy of the middle 80% of its filled states, over all its element's atoms, and its marks are the means around their 10% and 90% points. Its count includes its share of the bonds, so a formally empty shell has one too.", "Energies are from the Fermi level, and states are counted down to −17 eV. A shell may have gaps between its marks, so its centre is a mean and needn't be a level. Weight in a distant band can pull a mark far out, and the centre too.", "Densities of states are of both spins, and are converged to about 5%, except beside narrow peaks and in dips. Those at the Fermi level are averaged over about 0.1 eV, so beside a steep edge they take in its tail.", "The rest of the states lies in shells that aren't named, such as most elements' outer s, or in no orbital, as between the atoms. Most metals' empty p shells aren't projected on, so their neighbours' counts and shares take in part of that weight."], "values": {"filled_shells": {"Zr 4d": {"electrons_per_atom": 2.8, "centre_eV": null, "lower_mark_eV": null, "upper_mark_eV": -0.6}, "Ga 4s": {"electrons_per_atom": 1.3, "centre_eV": -5.63, "lower_mark_eV": -7.6, "upper_mark_eV": -2.8}, "Ga 4p": {"electrons_per_atom": 2.2, "centre_eV": -1.74, "lower_mark_eV": -5.8, "upper_mark_eV": -0.5}, "C 2p": {"electrons_per_atom": 3.3, "centre_eV": -2.98, "lower_mark_eV": -4.3, "upper_mark_eV": -1.9}}, "states_at_the_fermi_level_per_eV_per_atom": 0.26, "mean_states_per_eV_per_atom_in_ranges_from_the_fermi_level": {"−1.5 to 0 eV": 0.57, "−0.3 to 0 eV": 0.33, "0 to 0.3 eV": 0.24, "0 to 1.5 eV": 0.3}, "shares_at_the_fermi_level_percent": {"Zr 4d": 75, "Ga 4p": 15, "C 2p": 5, "Ga 4s": 2, "the rest": 3}, "states_at_the_fermi_level_per_eV_per_atom_of_its_element": {"Zr 4d": 0.4, "Ga 4s": 0.024, "Ga 4p": 0.19, "C 2p": 0.043}}, "structure": {"cell": {"a": 3.34, "c": 50.445}, "sites": [["Zr", "3a", 0, 0, 0], ["Zr", "6c", 0, 0, 0.1918], ["Zr", "6c", 0, 0, 0.2819], ["Ga", "6c", 0, 0, 0.0967], ["C", "3b", 0, 0, 0.5], ["C", "6c", 0, 0, 0.3614]], "relaxed_in": "r²SCAN", "starting_structure": "a calculated one, made by putting other elements into a structure from the Materials Project or the Crystallography Open Database and relaxing it with the learned potential PET-OMat"}, "ground_state": {"method": "r²SCAN", "program": "our DFT code", "energy_above_hull_meV_per_atom": 16, "magnetic_order": "none"}, "notes_on_the_results": {"notes": ["Part of Zr 4d lies far down, among the s bands, which pull its lower mark down to −7.6 eV, and can pull its centre too, which comes out at −2.57 eV, so neither is given as a value.", "Within 1.5 eV of the Fermi level the density of states, per eV and atom and averaged over about 0.1 eV, is highest (0.96) at −1.05 eV. It stays above half of that from −1.38 to −0.58 eV. Within 1.5 eV of the Fermi level it is lowest (0.22) at +0.25 eV."]}, "run_times": {"this_property": ["Our DFT code, r²SCAN single point with density of states (10 atoms, 12×12×12 k-mesh, 23×23×23 k-mesh for the density of states): 56 s on 16 vCPUs (AMD EPYC)."]}}